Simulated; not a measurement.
{"formula": "Li2TeO3", "space_group": "C2/c", "property": "lattice thermal conductivity", "of": {"temperature_K": 300}, "method": {"name": "the phonons' Boltzmann equation with three-phonon, four-phonon and isotope scattering, and wave-like tunnelling between branches, on forces from r²SCAN+rVV10", "program": "The DFT code, phono3py 4.13 and FourPhonon 1.3, with our own scripts for the force constants", "known_error": "In our test of r²SCAN+rVV10 near 300 K on 14 crystals of layers or chains, and none of molecules, it was typically a factor of 1.4 from the measured value, and mostly too high."}, "notes": ["The crystal is taken as perfectly ordered, and any mixing of its elements on one kind of site, as in a solid solution, would usually lower the conductivity, and greatly if their masses differ widely.", "The conductivity is a mean over directions, for the perfect lattice as it is at 0 K, whether or not that survives to this temperature.", "The force constants were fitted to the forces in 70 randomly displaced supercells, with Born charges found by perturbation theory with r²SCAN.", "Across weak bonds the value is the least sure: in three layered crystals, other random supercells moved it by 11 to 24%, and the ratio of the best direction to the worst by up to 37%.", "The strongest bonds set the cubic forces' share, which says little of a loosely held atom.", "The carriers' medians are weighted by the heat that each mode carries, and that of the free path needn't be the product of the other two. These medians follow whichever modes still carry the heat, so more scattering can raise them.", "The carriers' speed along a direction is only its part that way, and the figures that name no direction are of the mean.", "Branches are counted from the lowest at each wavevector.", "The phonons' mesh has 270 wavevectors, and a listed mode's share of the heat is that of all its equivalent wavevectors together. The modes nearest Γ also stand for the longer waves that the mesh misses, so their shares, and those of the lowest frequencies, depend on the mesh.", "Tunnelling between branches is in the conductivity, and is left out of the shares of the heat and of the medians.", "Wavevectors q are in the reciprocal axes of the conventional cell.", "The values leave out spin–orbit coupling.", "The remaining notes are on the crystal's structure and ground state.", "The gap in r²SCAN+rVV10 is typically 20 to 30% too narrow, by our tests."], "values": {"conductivity_W_per_m_K": 6.0, "conductivity_by_axis_W_per_m_K": {"a": 7.8, "b": 7.9, "c": 2.2}, "principal_conductivities_W_per_m_K": [2.1, 7.8, 7.9], "isotopically_pure_conductivity_W_per_m_K": 6.1, "conductivity_in_100_nm_grains_W_per_m_K": 4.4, "conductivity_by_axis_within_one_100_nm_grain_W_per_m_K": {"a": 6.1, "b": 5.5, "c": 1.5}, "frequency_below_which_heat_is_carried_in_100_nm_grains_cm-1": {"50%": 70, "90%": 290}, "percent_of_heat_by_the_lowest_three_branches_in_100_nm_grains": 40, "lattice_thermal_diffusivity_mm2_per_s": 2.6, "isochoric_heat_capacity_MJ_per_m3_K": 2.33, "heat_carriers": {"median_free_path_nm": 25, "median_speed_km_per_s": 2.3, "median_lifetime_ps": 11, "percent_of_heat_capacity_that_carries_half_the_heat": 2.1}, "heat_carriers_along_the_best_direction": {"median_speed_km_per_s": 2.1, "median_lifetime_ps": 13, "percent_of_heat_capacity_that_carries_half_the_heat": 0.8}, "heat_carriers_along_the_worst_direction": {"median_speed_km_per_s": 1.3, "median_lifetime_ps": 19, "percent_of_heat_capacity_that_carries_half_the_heat": 0.33}, "frequency_below_which_heat_is_carried_cm-1": {"50%": 60, "90%": 250}, "percent_of_heat_by_frequency_cm-1": {"0 to 50": 40, "50 to 100": 37, "100 to 150": 4, "150 to 200": 4, "200 to 250": 5, "250 to 300": 4, "300 to 350": 4, "over 350": 2}, "percent_of_heat_by_branch": {"1": 14, "2": 19, "3": 16, "4": 8, "5": 11, "6": 5, "7 to 72": 26}, "modes_that_carry_the_most_heat": [{"branch": 3, "at": "q = (0, 1/5, 0)", "equivalent_wavevectors": 2, "frequency_cm-1": 37, "speed_km_per_s": 5.0, "lifetime_ps": 46, "percent_of_heat": 3.4}, {"branch": 2, "at": "q = (1/9, 0, 0)", "equivalent_wavevectors": 2, "frequency_cm-1": 21, "speed_km_per_s": 2.8, "lifetime_ps": 110, "percent_of_heat": 2.8}, {"branch": 2, "at": "q = (0, 1/5, 0)", "equivalent_wavevectors": 2, "frequency_cm-1": 21, "speed_km_per_s": 3.0, "lifetime_ps": 98, "percent_of_heat": 2.6}, {"branch": 5, "at": "q = (0, 1/5, 1/3)", "equivalent_wavevectors": 4, "frequency_cm-1": 44, "speed_km_per_s": 4.2, "lifetime_ps": 20, "percent_of_heat": 2.1}, {"branch": 2, "at": "q = (0, 1/5, 1/3)", "equivalent_wavevectors": 4, "frequency_cm-1": 29, "speed_km_per_s": 2.7, "lifetime_ps": 37, "percent_of_heat": 1.6}, {"branch": 5, "at": "q = (1/9, 1/5, −1/3)", "equivalent_wavevectors": 4, "frequency_cm-1": 53, "speed_km_per_s": 3.9, "lifetime_ps": 16, "percent_of_heat": 1.4}, {"branch": 1, "at": "q = (1/9, 1/5, 0)", "equivalent_wavevectors": 4, "frequency_cm-1": 20, "speed_km_per_s": 2.3, "lifetime_ps": 39, "percent_of_heat": 1.1}, {"branch": 3, "at": "q = (0, 0, 1/3)", "equivalent_wavevectors": 2, "frequency_cm-1": 23, "speed_km_per_s": 2.6, "lifetime_ps": 39, "percent_of_heat": 1.1}], "heat_capacity_weighted_anharmonic_linewidth_percent_of_frequency": 1.9, "cubic_forces_at_classical_thermal_displacements_percent_of_harmonic": 19, "four_phonon_percent_of_heat_carrying_phonons_scattering": 9, "tunnelling_percent_of_conductivity": 5}, "structure": {"cell": {"a": 4.993, "b": 9.501, "c": 13.363, "beta": 95.75}, "sites": [["Li", "8f", 0.2081, 0.2536, 0.3196], ["Li", "8f", 0.2087, 0.0616, 0.8168], ["Te", "8f", 0.2428, 0.4032, 0.9137], ["O", "8f", 0.1321, 0.4054, 0.6076], ["O", "8f", 0.1789, 0.053, 0.6687], ["O", "8f", 0.1824, 0.2449, 0.1712]], "relaxed_in": "r²SCAN+rVV10", "starting_structure": "a calculated one from the Materials Project"}, "ground_state": {"method": "r²SCAN+rVV10", "program": "dft", "energy_above_hull_meV_per_atom": 0, "magnetic_order": "none"}, "notes_on_the_results": {"notes": ["The direction of the lowest principal value lies 1° from the normal to a and b.", "The conductivity would be 11% higher without four-phonon scattering, and 5% lower in the relaxation-time approximation.", "Our own correction for the longest sound waves, which phono3py's mesh samples poorly, gives 11% of the conductivity.", "The grains' walls are taken to scatter every phonon. The conductivity in grains includes 0.33 W/(m K) of tunnelling, which was calculated again with the walls' scattering added to the modes' widths. The values by axis within one grain include tunnelling.", "Tunnelling isn't calculated again for the mean values without four-phonon scattering and with one isotope of each element, but is held at 0.32 W/(m K).", "By the fitted force constants, the lowest optical mode at Γ is 45 cm⁻¹, with 65% of its kinetic energy on Te and 27% on O; and the lowest mode of the waves that double the cell, at q = (0, 0, 1/2), is 29 cm⁻¹, moving the atoms mostly along a, with 66% of its kinetic energy on Te and 26% on O. Under 40 cm⁻¹ the fit can be off by tens of cm⁻¹, and can hide a weak instability. A mode can be low because its atoms are heavy, so these shares needn't show which atom is held most loosely.", "A separate calculation of its harmonic spectrum, by frozen waves, found no imaginary mode at its own wavevectors."]}, "run_times": {"this_property": ["Drawing of randomly displaced supercells: 3 s on 4 vCPUs (AMD EPYC).", "r²SCAN+rVV10 single point, 74 runs: from 5 s (72 atoms, 4 k-points) to 29 s (120 atoms, 2×2×2 k-mesh) on 16 vCPUs (AMD EPYC), summing to 13 min.", "r²SCAN DFPT permittivity and Born charges with their ground state (24 atoms, 30 k-points, further k-points of its own for the field's response): 15 s on 16 vCPUs (AMD EPYC).", "phono3py and FourPhonon, phonon Boltzmann transport with three-phonon scattering and randomly sampled four-phonon processes, after a fit of force constants to given forces (24 atoms, 270 three-phonon q-points): 7.4 min on 16 vCPUs (Intel Xeon).", "Together these used 5.5 vCPU-hours."]}}